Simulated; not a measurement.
{"material": "amorphous Ga₀.₆Y₀.₄O₀.₉₁N₀.₃₉ on InGaAs₂", "family": "amorphous insulators on silicon, germanium and other cubic channels", "design": {"channel": "InGaAs2", "host": "Ga", "guest": "Y", "share": 0.4, "nitrogen": 0.3}, "what": "one periodic stack of amorphous Ga₀.₆Y₀.₄O₀.₉₁N₀.₃₉ and InGaAs₂(001), with two interfaces", "formula": "Ga66In24Y28As40N30O72", "method": "A stack is periodic, with two abrupt interfaces on InGaAs₂(001), and has no native oxide, interlayer, hydrogen or fixed charge. Both of the channel's faces end in Ga and In. The insulator has just enough extra anions to take the electrons of the faces' cut bonds. The channel is an unstrained, ordered cell of eight atoms, and not a random alloy. The insulator was melted and quenched between the faces by the learned potential PET-MAD, with every mass set to 25 u, under restraints that keep the channel whole, its back bonds free of anions, the anions apart and the film unpolarised. Then r²SCAN relaxed it for up to about eight steps at one k-point, with the channel's inner planes held, and lined up the two sides by the potentials at their atoms. The insulator's edges are medians over 6 cells of the glass alone, which PET-MAD quenched and r²SCAN relaxed. They are from PBE0 with 1/ε∞ of exact exchange, in one snapshot of PET-MAD's zero-point and 300 K vibrations. The channel's edges are HSE06's at r²SCAN's lattice, with the valence edge raised as spin–orbit coupling raises r²SCAN's. The code is our DFT code, but for the channel's lattice and spin–orbit shift and the glass's ε∞, which are VASP's.", "check_against_measurements": {"summary": "This method failed its check, against internal photoemission from one group on 12 channels and photoemission from seven groups on silicon. Between channels, a change in the insulator's conduction edge over the channel's valence edge was 0.68 eV off (root mean square), where 0.5 was allowed and predicting no change gives 0.70. A change of insulator was 0.69 eV off for electrons, against 0.64, and 0.87 for holes, against 0.92. Without silica, both were about twice as far off as predicting no change. Against internal photoemission, the conduction edges of insulators other than silica lay 0.5 eV too low on silicon, on average, and 0.5 eV too high on germanium. Barriers for holes were 0.7 eV too high on average, and Al₂O₃'s and HfO₂'s on silicon 0.9 to 2.3 eV too high. Nine of the alloy channels weren't compared, SiGe among them. The channel's gap, which the barrier for electrons subtracts, is unchecked, as are the density, the permittivity and the bonds.", "properties": {}}, "caveats": ["The potential feels no long-range field, and it sets where the ions near the interface end up, and so the interface's dipole. Melting eight pairs again in r²SCAN moved their mean barriers by up to 0.7 eV, and the standard errors leave that out.", "A stack has a gap if r²SCAN gives it over 0.3 eV at its one k-point. The others are averaged in, and the mean is unsound if they are the majority.", "By our own rule, a cell is partly crystallised if its cations' strongest Bragg peak is over half a perfect crystal's. Glassy ones have 0.15 to 0.4 of it, and some lie between.", "The hybrid's gaps of these glasses can miss those of real films by about 2 eV either way. Silica's is 9.9 eV against a measured 8.9 (Afanas'ev and Stesmans, 2000)."], "this_stack": {"electron_barrier_ev": 1.575, "hole_barrier_ev": 1.725, "r2scan_gap_at_one_k_point_ev": 0.052}, "mean_of_all_stacks": {"electron_barrier_ev": 1.586, "hole_barrier_ev": 1.712, "percent_with_a_gap": 90.0}, "partly_crystallised": false, "strongest_bragg_peak_of_the_cations": 0.169, "mean_atom_of_the_channel_faces": {"bonds_to_insulator_anions": 1.938, "bonds_to_insulator_cations": 0.188, "bonds_along_the_face": 0.125, "share_with_under_four_bonds": 0.125}, "largest_force_left_ev_angstrom": 0.225, "quench_ps": 13.8, "structure_from_learned_potential": {"lattice_angstrom": [[11.782, 0.0, 0.0], [0.0, 11.782, 0.0], [0.0, 0.0, 34.206]], "sites_fractional": [["Ga", 0.9623, 0.0436, 0.4412], ["In", 0.2056, 0.2187, 0.4184], ["Ga", 0.9585, 0.5025, 0.424], ["In", 0.2851, 0.7976, 0.4287], ["Ga", 0.4873, 0.0076, 0.4271], ["In", 0.742, 0.2255, 0.4367], ["Ga", 0.5236, 0.5164, 0.4295], ["In", 0.661, 0.6892, 0.451], ["As", 0.0959, 0.3814, 0.3855], ["As", 0.3765, 0.1289, 0.382], ["As", 0.1081, 0.8787, 0.3893], ["As", 0.3851, 0.6289, 0.3905], ["As", 0.6217, 0.3714, 0.3894], ["As", 0.8769, 0.1311, 0.3843], ["As", 0.6124, 0.8639, 0.3945], ["As", 0.8648, 0.6516, 0.389], ["Ga", 0.9959, 0.2502, 0.3419], ["In", 0.2428, 0.9904, 0.3434], ["Ga", 0.0028, 0.7474, 0.3457], ["In", 0.2489, 0.5024, 0.346], ["Ga", 0.5024, 0.2551, 0.3444], ["In", 0.7415, 0.9886, 0.3469], ["Ga", 0.5023, 0.7522, 0.3461], ["In", 0.7533, 0.5037, 0.3461], ["As", 0.1151, 0.125, 0.3014], ["As", 0.385, 0.375, 0.3014], ["As", 0.1151, 0.625, 0.3014], ["As", 0.385, 0.875, 0.3014], ["As", 0.6151, 0.125, 0.3014], ["As", 0.885, 0.375, 0.3014], ["As", 0.6151, 0.625, 0.3014], ["As", 0.885, 0.875, 0.3014], ["Ga", 0.0, 0.0, 0.2583], ["In", 0.25, 0.25, 0.2583], ["Ga", 0.0, 0.5, 0.2583], ["In", 0.25, 0.75, 0.2583], ["Ga", 0.5, 0.0, 0.2583], ["In", 0.75, 0.25, 0.2583], ["Ga", 0.5, 0.5, 0.2583], ["In", 0.75, 0.75, 0.2583], ["As", 0.1151, 0.375, 0.2153], ["As", 0.385, 0.125, 0.2153], ["As", 0.1151, 0.875, 0.2153], ["As", 0.385, 0.625, 0.2153], ["As", 0.6151, 0.375, 0.2153], ["As", 0.885, 0.125, 0.2153], ["As", 0.6151, 0.875, 0.2153], ["As", 0.885, 0.625, 0.2153], ["Ga", 0.0, 0.25, 0.1722], ["In", 0.25, 0.0, 0.1722], ["Ga", 0.0, 0.75, 0.1722], ["In", 0.25, 0.5, 0.1722], ["Ga", 0.5, 0.25, 0.1722], ["In", 0.75, 0.0, 0.1722], ["Ga", 0.5, 0.75, 0.1722], ["In", 0.75, 0.5, 0.1722], ["As", 0.1151, 0.125, 0.1292], ["As", 0.385, 0.375, 0.1292], ["As", 0.1151, 0.625, 0.1292], ["As", 0.385, 0.875, 0.1292], ["As", 0.6151, 0.125, 0.1292], ["As", 0.885, 0.375, 0.1292], ["As", 0.6151, 0.625, 0.1292], ["As", 0.885, 0.875, 0.1292], ["Ga", 0.9996, 0.0015, 0.0873], ["In", 0.2567, 0.2472, 0.0855], ["Ga", 0.9955, 0.5075, 0.087], ["In", 0.2574, 0.7447, 0.0859], ["Ga", 0.4994, 0.0039, 0.0857], ["In", 0.7501, 0.2471, 0.0839], ["Ga", 0.51, 0.4931, 0.0838], ["In", 0.7577, 0.7412, 0.085], ["As", 0.1278, 0.3974, 0.0474], ["As", 0.388, 0.1262, 0.0393], ["As", 0.1274, 0.8871, 0.0472], ["As", 0.3853, 0.6124, 0.0391], ["As", 0.6378, 0.3825, 0.0374], ["As", 0.8953, 0.1264, 0.0403], ["As", 0.6332, 0.8848, 0.0442], ["As", 0.8919, 0.6199, 0.0367], ["Ga", 0.0208, 0.2793, 0.0043], ["In", 0.2048, 0.0471, 0.0007], ["Ga", 0.0318, 0.7515, 0.0045], ["In", 0.2146, 0.5298, 0.9913], ["Ga", 0.519, 0.2521, 0.9989], ["In", 0.8047, 0.9655, 0.9955], ["Ga", 0.4865, 0.7742, 0.0141], ["In", 0.8031, 0.4662, 0.984], ["Ga", 0.4984, 0.9276, 0.8519], ["Y", 0.5899, 0.7672, 0.6746], ["O", 0.2489, 0.7945, 0.497], ["O", 0.4521, 0.2198, 0.5077], ["Y", 0.6176, 0.8959, 0.7654], ["O", 0.3228, 0.4518, 0.8108], ["Ga", 0.1861, 0.7559, 0.6553], ["N", 0.5041, 0.6683, 0.6173], ["N", 0.7731, 0.499, 0.7334], ["O", 0.4333, 0.1238, 0.6847], ["O", 0.027, 0.2615, 0.8004], ["Ga", 0.2614, 0.4456, 0.6806], ["Ga", 0.4215, 0.5703, 0.6479], ["Y", 0.1269, 0.1516, 0.836], ["O", 0.7459, 0.6654, 0.6628], ["O", 0.2591, 0.1771, 0.7902], ["O", 0.3282, 0.5957, 0.5486], ["N", 0.8558, 0.3872, 0.5763], ["Y", 0.5099, 0.3187, 0.6782], ["O", 0.0671, 0.142, 0.7225], ["O", 0.7293, 0.6508, 0.8102], ["O", 0.5238, 0.2998, 0.8153], ["N", 0.3742, 0.415, 0.6418], ["O", 0.5862, 0.1418, 0.9705], ["Ga", 0.5524, 0.0271, 0.6701], ["N", 0.477, 0.4621, 0.4801], ["N", 0.8814, 0.9391, 0.6183], ["N", 0.6661, 0.4091, 0.6484], ["Ga", 0.0432, 0.9065, 0.9309], ["N", 0.4973, 0.0516, 0.8031], ["N", 0.0333, 0.7471, 0.645], ["Ga", 0.7791, 0.615, 0.906], ["O", 0.1044, 0.9252, 0.5537], ["Y", 0.5091, 0.4723, 0.9233], ["O", 0.9164, 0.477, 0.4719], ["O", 0.504, 0.7207, 0.4956], ["Y", 0.2152, 0.3538, 0.7678], ["Y", 0.1689, 0.7119, 0.5497], ["Y", 0.9081, 0.7614, 0.6929], ["O", 0.4863, 0.8544, 0.7229], ["Y", 0.7757, 0.1362, 0.7065], ["O", 0.4107, 0.1104, 0.587], ["N", 0.9146, 0.4745, 0.6525], ["Ga", 0.4712, 0.587, 0.5236], ["Y", 0.6733, 0.5738, 0.601], ["O", 0.9531, 0.8594, 0.9729], ["Ga", 0.8551, 0.7403, 0.8225], ["O", 0.8444, 0.0731, 0.7638], ["O", 0.4339, 0.3522, 0.9669], ["Y", 0.1417, 0.8554, 0.8372], ["O", 0.8757, 0.2881, 0.7341], ["Ga", 0.5515, 0.1864, 0.7786], ["O", 0.5918, 0.1135, 0.4463], ["O", 0.6258, 0.336, 0.8917], ["N", 0.2844, 0.3396, 0.5421], ["N", 0.8366, 0.6686, 0.5833], ["O", 0.638, 0.0413, 0.5272], ["Y", 0.9761, 0.4643, 0.7203], ["O", 0.2584, 0.7985, 0.6054], ["N", 0.2751, 0.8998, 0.7775], ["Ga", 0.3556, 0.7496, 0.8045], ["Ga", 0.1588, 0.2628, 0.5163], ["Y", 0.1721, 0.9728, 0.4908], ["Y", 0.5621, 0.9966, 0.5847], ["O", 0.0187, 0.7025, 0.5135], ["O", 0.6624, 0.9843, 0.7057], ["O", 0.2611, 0.6053, 0.6617], ["O", 0.2382, 0.3039, 0.4694], ["O", 0.8152, 0.5041, 0.8688], ["Y", 0.5328, 0.9893, 0.9443], ["Ga", 0.6004, 0.6819, 0.8432], ["O", 0.3957, 0.9055, 0.8945], ["Y", 0.2808, 0.2798, 0.9372], ["O", 0.9299, 0.5842, 0.9332], ["N", 0.1103, 0.7961, 0.9], ["Y", 0.2581, 0.5256, 0.869], ["O", 0.6664, 0.7292, 0.8888], ["O", 0.6046, 0.0084, 0.8807], ["Ga", 0.9621, 0.1786, 0.762], ["Y", 0.2485, 0.4597, 0.5892], ["Y", 0.0775, 0.2128, 0.6615], ["O", 0.8341, 0.0849, 0.4709], ["O", 0.7988, 0.7068, 0.4871], ["O", 0.2554, 0.0122, 0.8475], ["Ga", 0.336, 0.8215, 0.7309], ["Ga", 0.9152, 0.805, 0.4953], ["O", 0.4285, 0.8419, 0.9716], ["O", 0.8755, 0.7355, 0.8782], ["Ga", 0.8163, 0.0879, 0.6171], ["O", 0.5424, 0.537, 0.7723], ["N", 0.3755, 0.9382, 0.4596], ["Y", 0.1241, 0.9724, 0.7373], ["O", 0.651, 0.8471, 0.6076], ["N", 0.8686, 0.114, 0.5619], ["O", 0.1199, 0.3327, 0.6144], ["O", 0.0471, 0.015, 0.8002], ["Ga", 0.915, 0.9306, 0.7833], ["N", 0.2386, 0.8773, 0.691], ["O", 0.0071, 0.3173, 0.8825], ["O", 0.1726, 0.1588, 0.8979], ["N", 0.1269, 0.1902, 0.9757], ["Y", 0.8995, 0.5656, 0.5276], ["N", 0.9308, 0.3481, 0.9628], ["Ga", 0.9971, 0.4251, 0.6026], ["Ga", 0.7946, 0.0368, 0.52], ["Ga", 0.3672, 0.3575, 0.4933], ["O", 0.6528, 0.0993, 0.633], ["Y", 0.123, 0.6509, 0.7745], ["Ga", 0.3359, 0.0375, 0.7969], ["N", 0.9925, 0.7816, 0.8014], ["O", 0.2008, 0.9582, 0.9438], ["O", 0.3679, 0.6016, 0.916], ["O", 0.5068, 0.5988, 0.6938], ["O", 0.1736, 0.4432, 0.9372], ["N", 0.6265, 0.2482, 0.7356], ["Ga", 0.6885, 0.6096, 0.7589], ["Y", 0.771, 0.9062, 0.8885], ["O", 0.6882, 0.5393, 0.9428], ["O", 0.205, 0.0769, 0.6418], ["O", 0.9989, 0.913, 0.4695], ["N", 0.8766, 0.2012, 0.6502], ["Ga", 0.624, 0.4119, 0.5076], ["O", 0.6945, 0.7505, 0.7355], ["Ga", 0.2809, 0.0311, 0.9016], ["N", 0.6143, 0.5285, 0.5416], ["O", 0.3964, 0.1263, 0.9185], ["Ga", 0.6957, 0.4176, 0.8533], ["O", 0.2268, 0.1125, 0.5326], ["O", 0.1562, 0.691, 0.976], ["O", 0.1076, 0.1038, 0.4505], ["O", 0.771, 0.3656, 0.8092], ["Ga", 0.7396, 0.3547, 0.7557], ["Ga", 0.7992, 0.8177, 0.5954], ["N", 0.4497, 0.928, 0.6394], ["Ga", 0.3578, 0.2017, 0.5509], ["Ga", 0.0153, 0.6722, 0.8971], ["Ga", 0.5926, 0.1636, 0.4974], ["N", 0.709, 0.2812, 0.4977], ["N", 0.2414, 0.6939, 0.8364], ["Y", 0.958, 0.4205, 0.8302], ["N", 0.0704, 0.5541, 0.5781], ["O", 0.3814, 0.3604, 0.8877], ["Y", 0.2574, 0.993, 0.5874], ["N", 0.5099, 0.7963, 0.8189], ["N", 0.0745, 0.4749, 0.7798], ["O", 0.3593, 0.4226, 0.7253], ["Ga", 0.9638, 0.9704, 0.5719], ["O", 0.9423, 0.009, 0.9064], ["N", 0.3194, 0.6762, 0.7541], ["Ga", 0.4217, 0.5683, 0.7379], ["O", 0.0115, 0.2791, 0.5153], ["O", 0.1408, 0.3669, 0.7008], ["O", 0.0643, 0.5365, 0.8736], ["Ga", 0.4201, 0.7945, 0.6047], ["O", 0.0107, 0.6427, 0.7231], ["Ga", 0.7596, 0.5123, 0.6783], ["Ga", 0.0129, 0.4402, 0.9229], ["Ga", 0.4761, 0.4489, 0.8124], ["Y", 0.2935, 0.7689, 0.9303], ["Y", 0.5052, 0.215, 0.8744], ["Ga", 0.4075, 0.8393, 0.5029], ["Ga", 0.3268, 0.0023, 0.6684], ["Ga", 0.8794, 0.2653, 0.5423], ["O", 0.9575, 0.904, 0.7294], ["Y", 0.9998, 0.1824, 0.9264], ["O", 0.561, 0.5251, 0.8523], ["O", 0.8542, 0.8953, 0.536], ["O", 0.7133, 0.9284, 0.9467], ["O", 0.782, 0.8897, 0.8154], ["Ga", 0.8094, 0.3423, 0.631], ["O", 0.416, 0.8853, 0.556], ["Ga", 0.9681, 0.6363, 0.6147]]}, "structure_after_r2scan": {"lattice_angstrom": [[11.782, 0.0, 0.0], [0.0, 11.782, 0.0], [0.0, 0.0, 34.206]], "sites_fractional": [["Ga", 0.9574, 0.0408, 0.4433], ["In", 0.1996, 0.2159, 0.4196], ["Ga", 0.9493, 0.4999, 0.4265], ["In", 0.2897, 0.7901, 0.4326], ["Ga", 0.4817, 0.0077, 0.4296], ["In", 0.7387, 0.2195, 0.4389], ["Ga", 0.5228, 0.5135, 0.4316], ["In", 0.6503, 0.6893, 0.4534], ["As", 0.0904, 0.3804, 0.3873], ["As", 0.3747, 0.1304, 0.3841], ["As", 0.1189, 0.8656, 0.3884], ["As", 0.383, 0.6251, 0.3906], ["As", 0.6196, 0.3681, 0.3902], ["As", 0.8757, 0.1277, 0.3849], ["As", 0.6069, 0.8644, 0.3959], ["As", 0.8639, 0.6521, 0.3903], ["Ga", 0.9944, 0.2495, 0.3428], ["In", 0.2444, 0.9927, 0.3443], ["Ga", 0.9986, 0.7438, 0.3457], ["In", 0.2447, 0.4984, 0.3469], ["Ga", 0.501, 0.2524, 0.3449], ["In", 0.7381, 0.9857, 0.3477], ["Ga", 0.5002, 0.7513, 0.3468], ["In", 0.7524, 0.5026, 0.3472], ["As", 0.1151, 0.125, 0.3014], ["As", 0.385, 0.375, 0.3014], ["As", 0.1151, 0.625, 0.3014], ["As", 0.385, 0.875, 0.3014], ["As", 0.6151, 0.125, 0.3014], ["As", 0.885, 0.375, 0.3014], ["As", 0.6151, 0.625, 0.3014], ["As", 0.885, 0.875, 0.3014], ["Ga", 0.0, 0.0, 0.2583], ["In", 0.25, 0.25, 0.2583], ["Ga", 0.0, 0.5, 0.2583], ["In", 0.25, 0.75, 0.2583], ["Ga", 0.5, 0.0, 0.2583], ["In", 0.75, 0.25, 0.2583], ["Ga", 0.5, 0.5, 0.2583], ["In", 0.75, 0.75, 0.2583], ["As", 0.1151, 0.375, 0.2153], ["As", 0.385, 0.125, 0.2153], ["As", 0.1151, 0.875, 0.2153], ["As", 0.385, 0.625, 0.2153], ["As", 0.6151, 0.375, 0.2153], ["As", 0.885, 0.125, 0.2153], ["As", 0.6151, 0.875, 0.2153], ["As", 0.885, 0.625, 0.2153], ["Ga", 0.0, 0.25, 0.1722], ["In", 0.25, 0.0, 0.1722], ["Ga", 0.0, 0.75, 0.1722], ["In", 0.25, 0.5, 0.1722], ["Ga", 0.5, 0.25, 0.1722], ["In", 0.75, 0.0, 0.1722], ["Ga", 0.5, 0.75, 0.1722], ["In", 0.75, 0.5, 0.1722], ["As", 0.1151, 0.125, 0.1292], ["As", 0.385, 0.375, 0.1292], ["As", 0.1151, 0.625, 0.1292], ["As", 0.385, 0.875, 0.1292], ["As", 0.6151, 0.125, 0.1292], ["As", 0.885, 0.375, 0.1292], ["As", 0.6151, 0.625, 0.1292], ["As", 0.885, 0.875, 0.1292], ["Ga", 0.9987, 0.0015, 0.087], ["In", 0.2531, 0.2504, 0.085], ["Ga", 0.9986, 0.5056, 0.086], ["In", 0.2576, 0.7439, 0.0859], ["Ga", 0.499, 0.0033, 0.0857], ["In", 0.7503, 0.2467, 0.0839], ["Ga", 0.51, 0.4926, 0.0838], ["In", 0.7568, 0.7409, 0.0848], ["As", 0.1341, 0.403, 0.0453], ["As", 0.3827, 0.1223, 0.0404], ["As", 0.1244, 0.883, 0.0478], ["As", 0.3847, 0.6112, 0.0391], ["As", 0.6343, 0.38, 0.038], ["As", 0.8931, 0.1248, 0.0404], ["As", 0.63, 0.8834, 0.0444], ["As", 0.8894, 0.6176, 0.0372], ["Ga", 0.0202, 0.2787, 0.0063], ["In", 0.2014, 0.0412, 0.0013], ["Ga", 0.0287, 0.7483, 0.0046], ["In", 0.2277, 0.5337, 0.9858], ["Ga", 0.515, 0.2451, 0.0005], ["In", 0.7975, 0.9641, 0.9962], ["Ga", 0.4824, 0.7738, 0.0128], ["In", 0.8002, 0.4633, 0.9852], ["Ga", 0.4925, 0.9281, 0.8513], ["Y", 0.5811, 0.7635, 0.6767], ["O", 0.2464, 0.7871, 0.4982], ["O", 0.4533, 0.2226, 0.5126], ["Y", 0.612, 0.8887, 0.767], ["O", 0.3092, 0.4481, 0.8141], ["Ga", 0.1758, 0.7474, 0.6574], ["N", 0.4963, 0.6635, 0.6195], ["N", 0.7622, 0.4917, 0.7346], ["O", 0.4179, 0.1113, 0.6885], ["O", 0.9999, 0.2478, 0.8035], ["Ga", 0.2551, 0.4364, 0.6828], ["Ga", 0.4148, 0.5641, 0.6505], ["Y", 0.1066, 0.1446, 0.8385], ["O", 0.7343, 0.6579, 0.665], ["O", 0.2418, 0.1725, 0.7937], ["O", 0.3246, 0.59, 0.5503], ["N", 0.8518, 0.3814, 0.5755], ["Y", 0.511, 0.2967, 0.673], ["O", 0.0534, 0.1324, 0.7238], ["O", 0.7193, 0.6417, 0.8119], ["O", 0.5087, 0.2985, 0.8144], ["N", 0.3709, 0.4068, 0.6449], ["O", 0.5835, 0.1323, 0.9739], ["Ga", 0.5386, 0.0177, 0.6735], ["N", 0.4739, 0.4569, 0.482], ["N", 0.8814, 0.9367, 0.6184], ["N", 0.6602, 0.4013, 0.6481], ["Ga", 0.0355, 0.9032, 0.9319], ["N", 0.4807, 0.0542, 0.8076], ["N", 0.0197, 0.7332, 0.6505], ["Ga", 0.7684, 0.6085, 0.9074], ["O", 0.0989, 0.9188, 0.5537], ["Y", 0.5028, 0.4632, 0.9256], ["O", 0.8994, 0.4682, 0.4733], ["O", 0.5001, 0.7181, 0.4983], ["Y", 0.2081, 0.3472, 0.7699], ["Y", 0.1618, 0.7032, 0.5505], ["Y", 0.8912, 0.7455, 0.6989], ["O", 0.477, 0.8452, 0.7264], ["Y", 0.7625, 0.1278, 0.7053], ["O", 0.4022, 0.1072, 0.5902], ["N", 0.9061, 0.4728, 0.6525], ["Ga", 0.4674, 0.5819, 0.5249], ["Y", 0.664, 0.5705, 0.6027], ["O", 0.9476, 0.8596, 0.9751], ["Ga", 0.8456, 0.73, 0.8243], ["O", 0.8306, 0.0613, 0.7633], ["O", 0.4286, 0.3453, 0.9692], ["Y", 0.1314, 0.8475, 0.8384], ["O", 0.8608, 0.2795, 0.7345], ["Ga", 0.5351, 0.1827, 0.7785], ["O", 0.5869, 0.1129, 0.4493], ["O", 0.6135, 0.3273, 0.8918], ["N", 0.2756, 0.3341, 0.5439], ["N", 0.829, 0.6643, 0.5858], ["O", 0.6292, 0.0341, 0.5301], ["Y", 0.9675, 0.4499, 0.7213], ["O", 0.2465, 0.7913, 0.6074], ["N", 0.2645, 0.8938, 0.7805], ["Ga", 0.3494, 0.7443, 0.8083], ["Ga", 0.1518, 0.2567, 0.5168], ["Y", 0.1692, 0.9673, 0.4915], ["Y", 0.5549, 0.995, 0.5886], ["O", 0.0111, 0.6946, 0.5144], ["O", 0.6524, 0.9725, 0.7071], ["O", 0.2525, 0.5964, 0.6633], ["O", 0.2355, 0.2974, 0.4708], ["O", 0.803, 0.4955, 0.8707], ["Y", 0.5271, 0.9861, 0.9438], ["Ga", 0.5916, 0.6775, 0.8446], ["O", 0.39, 0.907, 0.8942], ["Y", 0.2735, 0.2735, 0.9397], ["O", 0.9195, 0.5784, 0.935], ["N", 0.0981, 0.7914, 0.9011], ["Y", 0.2483, 0.5156, 0.873], ["O", 0.6556, 0.7218, 0.8909], ["O", 0.6014, 0.0021, 0.8811], ["Ga", 0.9457, 0.1699, 0.7623], ["Y", 0.2455, 0.4549, 0.5914], ["Y", 0.0714, 0.204, 0.6625], ["O", 0.8269, 0.0774, 0.4721], ["O", 0.7922, 0.7035, 0.4878], ["O", 0.237, 0.0071, 0.8498], ["Ga", 0.3259, 0.8147, 0.7344], ["Ga", 0.9116, 0.7996, 0.4951], ["O", 0.4226, 0.8389, 0.9704], ["O", 0.8642, 0.7287, 0.88], ["Ga", 0.818, 0.087, 0.6168], ["O", 0.5308, 0.5368, 0.7745], ["N", 0.3724, 0.935, 0.4624], ["Y", 0.1129, 0.9635, 0.7389], ["O", 0.6478, 0.8489, 0.6126], ["N", 0.8591, 0.1104, 0.5616], ["O", 0.1148, 0.3246, 0.616], ["O", 0.0344, 0.0029, 0.8024], ["Ga", 0.904, 0.9214, 0.7848], ["N", 0.2283, 0.8667, 0.6937], ["O", 0.9964, 0.3111, 0.8839], ["O", 0.1655, 0.1593, 0.8994], ["N", 0.1234, 0.186, 0.9779], ["Y", 0.8844, 0.5641, 0.5287], ["N", 0.927, 0.3448, 0.965], ["Ga", 0.9954, 0.4136, 0.5995], ["Ga", 0.785, 0.0282, 0.5209], ["Ga", 0.3619, 0.3539, 0.4957], ["O", 0.6375, 0.1045, 0.6392], ["Y", 0.1112, 0.6376, 0.7765], ["Ga", 0.3197, 0.0334, 0.8001], ["N", 0.9847, 0.7669, 0.804], ["O", 0.1932, 0.955, 0.9441], ["O", 0.3514, 0.5878, 0.9248], ["O", 0.4939, 0.5998, 0.6967], ["O", 0.1652, 0.4351, 0.9369], ["N", 0.6134, 0.2403, 0.7353], ["Ga", 0.6778, 0.6025, 0.7604], ["Y", 0.7643, 0.9015, 0.8894], ["O", 0.6799, 0.5313, 0.9448], ["O", 0.1945, 0.0661, 0.6431], ["O", 0.9959, 0.9066, 0.4691], ["N", 0.8703, 0.1988, 0.6511], ["Ga", 0.6199, 0.4059, 0.5094], ["O", 0.6923, 0.7448, 0.7376], ["Ga", 0.2724, 0.0298, 0.9025], ["N", 0.6118, 0.5239, 0.5432], ["O", 0.3894, 0.1236, 0.9199], ["Ga", 0.6821, 0.4128, 0.8541], ["O", 0.2232, 0.1059, 0.5336], ["O", 0.1518, 0.6902, 0.9761], ["O", 0.104, 0.0982, 0.4514], ["O", 0.7551, 0.3594, 0.81], ["Ga", 0.7256, 0.3469, 0.7562], ["Ga", 0.7946, 0.8129, 0.5992], ["N", 0.4391, 0.9198, 0.6419], ["Ga", 0.3506, 0.1968, 0.5528], ["Ga", 0.0044, 0.6668, 0.8983], ["Ga", 0.5891, 0.1592, 0.5007], ["N", 0.7094, 0.2751, 0.501], ["N", 0.2486, 0.6941, 0.8464], ["Y", 0.9431, 0.4104, 0.8317], ["N", 0.0681, 0.549, 0.5812], ["O", 0.3722, 0.3563, 0.8897], ["Y", 0.2494, 0.987, 0.5883], ["N", 0.505, 0.7934, 0.82], ["N", 0.0616, 0.4616, 0.7814], ["O", 0.3422, 0.4235, 0.7295], ["Ga", 0.9572, 0.9662, 0.5703], ["O", 0.9363, 0.0074, 0.9076], ["N", 0.3068, 0.6708, 0.759], ["Ga", 0.409, 0.5662, 0.74], ["O", 0.0036, 0.2658, 0.5148], ["O", 0.1328, 0.3561, 0.7021], ["O", 0.0533, 0.5312, 0.8748], ["Ga", 0.4088, 0.7876, 0.6069], ["O", 0.0018, 0.6281, 0.7257], ["Ga", 0.7501, 0.5045, 0.6794], ["Ga", 0.004, 0.435, 0.9237], ["Ga", 0.4628, 0.4481, 0.8137], ["Y", 0.2867, 0.7665, 0.9259], ["Y", 0.4889, 0.212, 0.8729], ["Ga", 0.4039, 0.8371, 0.5061], ["Ga", 0.3144, 0.9909, 0.6704], ["Ga", 0.8633, 0.262, 0.5385], ["O", 0.9488, 0.889, 0.7321], ["Y", 0.9928, 0.1789, 0.9288], ["O", 0.5478, 0.5208, 0.8544], ["O", 0.8501, 0.8894, 0.5357], ["O", 0.7077, 0.9241, 0.9476], ["O", 0.7745, 0.8799, 0.8169], ["Ga", 0.8061, 0.34, 0.63], ["O", 0.4088, 0.8814, 0.5592], ["Ga", 0.9563, 0.6202, 0.6187]]}, "definitions": "The barrier for holes is the channel's valence edge less the insulator's, and that for electrons is the insulator's conduction edge less the channel's. By our own rule, the glass's valence edge passes over one filled level for every 20 anions, which in oxides usually puts it 0.2 to 0.7 eV under the highest, and with nitrogen can put it further. Its conduction edge passes over up to as many empty levels that are spread over fewer than ten atoms.", "run_times": ["r²SCAN and HSE06 on the channel's crystal in our DFT code (8 atoms): 279 s on 16 vCPUs (AMD EPYC).", "melt, quench and vibrations of the glass with PET-MAD, 6 runs (115 atoms): 2,278 to 2,410 s each on 4 vCPUs (AMD EPYC).", "r²SCAN relaxation of the glass in our DFT code, 6 runs (115 atoms): 124 to 442 s each on 16 vCPUs (AMD EPYC, Intel Xeon).", "levels of the glass in our DFT code, once with HSE06 and twice with dielectric-dependent PBE0, 6 runs (115 atoms): 286 to 561 s each on 16 vCPUs (AMD EPYC, Intel Xeon).", "melt and quench of the insulator on the channel with PET-MAD, 10 runs (260 atoms): 672 to 1,534 s each on 16 vCPUs (AMD EPYC, Intel Xeon).", "r²SCAN relaxation of the stack in our DFT code, 10 runs (260 atoms): 292 to 2,366 s each on 16 vCPUs (AMD EPYC, Intel Xeon)."]}